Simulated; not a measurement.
{"formula": "CuIn5Te8", "space_group": "C2", "property": "refractive index and optical absorption", "method": {"name": "r²SCAN+rVV10 by independent particles, moved to HSE06's gap, without excitons, local fields, phonons or spin–orbit coupling", "program": "dft", "known_error": "In our tests on 54 crystals with direct gaps over 1.2 eV, it missed the refractive index measured below the gap by 3% on average, while Abbe numbers were about a quarter too high, and absorption near the edge was often only half the measured."}, "notes": ["If p, d or f levels of Te form a band edge, spin–orbit coupling mixes them, which can brighten a weak or forbidden transition, though not one that parity forbids, and can shrink the spread between polarisations.", "The onsets share the error of HSE06's gap. In our tests on 80 compounds of Cu or Ag, HSE06 missed the measured gap by 0.35 eV on average, and was usually too narrow.", "The remaining notes are on the crystal's structure and ground state.", "r²SCAN+rVV10 puts Cu's and Ag's filled d levels too high, so such a compound's gap is typically 0.6 to 1.1 eV too narrow, and can close.", "With spin–orbit coupling a gap in r²SCAN+rVV10 is usually too narrow, so it needn't be nearer the real one than the gap without."], "caution": "Some of these results are doubtful; see the notes after them.", "structure": {"cell": {"a": 8.762, "b": 12.396, "c": 8.753, "beta": 90.08}, "sites": [["Cu", "2a", 0, 0, 0], ["In", "2a", 0, 0.4883, 0], ["In", "2b", 0, 0.0085, 0.5], ["In", "2b", 0, 0.498, 0.5], ["In", "4c", 0.2384, 0.2486, 0.7585], ["Te", "4c", 0.0242, 0.6371, 0.7525], ["Te", "4c", 0.0275, 0.1271, 0.2319], ["Te", "4c", 0.2306, 0.8715, 0.9768], ["Te", "4c", 0.2476, 0.8598, 0.5271]], "relaxed_in": "r²SCAN+rVV10", "starting_structure": "a calculated one from the Materials Project"}, "values": {"refractive_index_at_long_wavelengths": 3.08, "electronic_permittivity": 9.5, "refractive_index_at_589_nm": 3.85, "refractive_index_at_589_nm_by_polarisation": {"along b": 3.81, "at 26° from a": 3.85, "at 26° from c": 3.89}, "birefringence_at_long_wavelengths": 0.073, "birefringence_at_589_nm": 0.08, "abbe_number": null, "onset_of_direct_absorption_at_1_per_μm_eV": 1.53, "onset_above_band_gap_eV": 0.56, "onset_of_direct_absorption_at_10_per_μm_eV": 1.99, "direct_absorption_at_589_nm_per_μm": 15, "efficiency_of_an_ideal_solar_cell_0.5_μm_thick_by_direct_absorption_percent": 23.4}, "ground_state": {"method": "r²SCAN+rVV10", "program": "dft", "energy_above_hull_meV_per_atom": 0, "magnetic_order": "none"}, "notes_on_the_results": {"notes": ["Every transition is moved up by 0.43 eV, which makes the least direct gap 0.97 eV, as in HSE06. That is also its band gap.", "The transition across r²SCAN+rVV10's least direct gap, at Γ, is weak: its Kane energy 2|p|²/m is 0.75 eV, as a mean over polarisations. The first transition at that point whose mean Kane energy is 1 eV or more lies 0.57 eV higher.", "Direct absorption that is under 1 per μm, but can still matter in a thick piece, begins at the least direct gap of 0.97 eV.", "Some polarisation reaches 1 per μm at 1.06 eV, and at 1.64 eV all of them do, a spread of 0.58 eV. The first polarisation lies at 14° from a and the last along b, 90° apart.", "Up to 8 eV, the mean ε₂, smoothed by 0.1 eV, has a peak of 12 at 4.7 eV.", "Light of 589 nm lies above the direct gap, so the index there is the real part of a complex one, which we haven't tested and which can change fast with the wavelength. The mean index doesn't rise from 656 nm to 486, where it is 3.73 and 3.43, so it has no Abbe number.", "Sunlight (AM1.5G) offers 49.9 mA/cm² above the band gap of 0.97 eV, of which a film 500 nm thick on a mirror, with no reflection at its front, absorbs 37.6. With only the radiative loss of a perfect absorber with that gap, a film's efficiency would be 23.4%.", "Spin–orbit coupling, which is left out, narrows the least direct gap by 0.19 eV, and may move the onsets by as much.", "The remaining notes are on the crystal's structure and ground state.", "Only estimates put some other structures of this formula higher, so one may still be lower. They rest partly on a stored DFT result in the DFT code's r²SCAN, shifted by a fit to the scale of the DFT code's r²SCAN+rVV10, and partly on a structure that a learned potential relaxed, and DFT didn't."]}, "run_times": {"this_property": ["HSE06 single point with band energies (14 atoms, 45 k-points, bands at 5 k-points): 70 s on 32 vCPUs (AMD EPYC).", "HSE06 single point (14 atoms, 45 k-points): 2.7 min on 32 vCPUs (AMD EPYC).", "r²SCAN+rVV10 single point with independent-particle optics, 2 runs (14 atoms, 64 k-points): 32 s (1 k-point for the optics, 24 empty bands) and 15 min (82 empty bands, k·p interpolation between the k-points) on 16 vCPUs (AMD EPYC).", "Together these used 6.2 vCPU-hours."]}}